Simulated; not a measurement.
{"formula": "KH2PO4", "space_group": "Fdd2", "property": "effective masses", "method": {"name": "r²SCAN without spin–orbit coupling or phonons, as the bare bands' conductivity masses, averaged over each edge's carriers at 300 K", "program": "The DFT code and BoltzTraP2 26.3.1", "known_error": "We have no test on bands as narrow as its holes', whose masses depend strongly on the functional, and whose real carriers often hop as small polarons, while in our tests the electrons' masses of 12 semiconductors were 8% off HSE06's."}, "notes": ["A carrier's mass is the harmonic mean over directions.", "The distance to the next band is the least at one k-point, among the states within 0.1 eV of the edge.", "Coordinates of k are in the reciprocal axes of the conventional cell.", "The remaining notes are on the crystal's structure and ground state.", "The gap in r²SCAN is typically 20 to 30% too narrow, by our tests."], "structure": {"cell": {"a": 10.597, "b": 10.522, "c": 6.948}, "sites": [["K", "8a", 0, 0, 0], ["H", "16b", 0.0351, 0.184, 0.6171], ["P", "8a", 0, 0, 0.4805], ["O", "16b", 0.034, 0.3851, 0.1184], ["O", "16b", 0.1161, 0.0343, 0.3652]], "relaxed_in": "r²SCAN", "starting_structure": "a measured one from the Crystallography Open Database"}, "values": {"electron_mass_mₑ": 0.52, "electron_masses_by_direction_mₑ": {"along a": 0.51, "along b": 0.51, "along c": 0.56}, "electron_density_of_states_mass_mₑ": 0.52, "effective_density_of_conduction_states_at_300_K_per_cm3": 9.4e+18, "conduction_bottom_at": "Γ", "distance_to_the_next_conduction_band_eV": 2.45, "hole_mass_mₑ": 16, "hole_masses_by_direction_mₑ": {"along a": 9.4, "along c": 18, "along b": 40}, "hole_density_of_states_mass_mₑ": 21, "effective_density_of_valence_states_at_300_K_per_cm3": 2.3e+21, "valence_top_at": "near k = (0.03, 0.84, 0)", "distance_to_the_next_valence_band_eV": 0.0}, "ground_state": {"method": "r²SCAN", "program": "dft", "energy_above_hull_meV_per_atom": 0, "magnetic_order": "none"}, "notes_on_the_results": {"notes": ["The valence band comes within 0.02 eV of its top at Γ too."]}, "run_times": {"this_property": ["r²SCAN single point with band energies, 2 runs (16 atoms, 45 k-points): 6 s (bands at 1 k-point) and 15 s (bands at 57 k-points) on 4 vCPUs (AMD EPYC).", "r²SCAN single point with band energies, 4 runs (16 atoms, 45 k-points): from 8 s (bands at 132 k-points) to 19 s (bands at 320 k-points) on 16 vCPUs (AMD EPYC), summing to 58 s.", "BoltzTraP2, band interpolation and Boltzmann transport (16 atoms, 6 bands, 420 irreducible k-points): 4 s on 4 vCPUs (AMD EPYC).", "Together these used 17 vCPU-minutes."]}}